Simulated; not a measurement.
{"formula": "NdPd3S4", "space_group": "Pm-3n", "property": "plasma frequency and Fermi velocity", "method": {"name": "r²SCAN", "program": "Our DFT code and BoltzTraP2 26.3.1", "known_error": "In our tests on 28 metals, its plasma frequencies missed the measured ones by 13% in the median and were mostly too high, most of all in the magnets Fe and FeSn, at 1.7 and 2.6 times the measured."}, "notes": ["BoltzTraP2 interpolated the bands from 440 irreducible k-points. The sums over the Fermi surface are at 300 K, without spin–orbit coupling. The plasma frequency is Drude's, unscreened. All electrons are taken to have one mean free path λ, which isn't calculated. Correlations that make electrons heavier are left out.", "The remaining notes are on the crystal's structure and ground state.", "Nd is calculated as trivalent, with its 4f electrons held in the core, so their moment and levels are left out. Its PAW file is pslibrary's, regenerated with an added f projector that was set by agreement with VASP."], "structure": {"cell": {"a": 6.735}, "sites": [["Nd", "2a", 0, 0, 0], ["Pd", "6c", 0.25, 0, 0.5], ["S", "8e", 0.25, 0.25, 0.25]], "relaxed_in": "r²SCAN", "starting_structure": "a calculated one from the Materials Project"}, "values": {"plasma_frequency_eV": 2.41, "rms_fermi_velocity_1e5_m_per_s": 2.86, "resistivity_times_mean_free_path_1e-16_ohm_m2": 28.4}, "ground_state": {"method": "r²SCAN", "program": "our DFT code", "energy_above_hull_meV_per_atom": 0, "magnetic_order_without_4f_moments": "none"}, "notes_on_the_results": {"notes": ["On their own k-mesh, these sums have 0.52 states per eV and atom at the Fermi level."]}, "run_times": {"this_property": ["Our DFT code, r²SCAN single point with band energies (16 atoms, 128 k-points, bands at 19 k-points): 19 s on 4 vCPUs (AMD EPYC).", "Our DFT code, r²SCAN single point with band energies, 8 runs (16 atoms, 128 k-points): from 10 s (bands at 40 k-points) to 34 s (bands at 320 k-points) on 16 vCPUs (AMD EPYC), summing to 3.2 min.", "BoltzTraP2, band interpolation and Boltzmann transport, 5 runs (16 atoms, 6 bands): from 3 s (19 irreducible k-points) to 8 s (440 irreducible k-points) on 4 vCPUs (AMD EPYC), summing to 24 s.", "Together these used 54 vCPU-minutes."]}}